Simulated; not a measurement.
{"formula": "La3Pt2Ga9", "space_group": "Immm", "property": "orbital make-up of the electronic states", "method": {"name": "r²SCAN, with Löwdin's projections of the states", "program": "our DFT code", "known_error": "In our tests on 61 crystals, our DFT code and VASP agreed within 0.05 eV on a centre and 1 point on a share nine times in ten, but another choice of orbitals often changes a share by 10 to 60% of itself, and typically moves a centre by 0.1 eV, or by 0.3 for an early metal's d and 0.7 for a metal's p."}, "notes": ["Our DFT code projects the states on free atoms' orbitals, made orthogonal by Löwdin's method, and our own script averages over energy, so counts and shares are approximate.", "A shell's centre is the mean energy of the middle 80% of its filled states, over all its element's atoms, and its marks are the means around their 10% and 90% points. Its count includes its share of the bonds, so a formally empty shell has one too.", "Energies are from the Fermi level, and states are counted down to −12 eV, or −17 for La 5d, Ga 4s and Ga 4p. A shell may have gaps between its marks, so its centre is a mean and needn't be a level. Weight in a distant band can pull a mark far out, and the centre too.", "Densities of states are of both spins, and are converged to about 5%, except beside narrow peaks and in dips. Those at the Fermi level are averaged over about 0.1 eV, so beside a steep edge they take in its tail.", "The rest of the states lies in shells that aren't named, such as most elements' outer s, or in no orbital, as between the atoms. Most metals' empty p shells aren't projected on, so their neighbours' counts and shares take in part of that weight.", "The d shell of La is wide enough to take in part of the neighbours' states, so its weight in the filled states and at the Fermi level can be too high.", "The f shell of La is empty in the free atom, so its count is mixed in from other states, and its weight in the filled states and at the Fermi level depends much on the projection.", "These states are calculated without spin–orbit coupling, which would split Pt 5d."], "structure": {"cell": {"a": 4.339, "b": 10.156, "c": 12.645}, "sites": [["La", "2a", 0, 0, 0], ["La", "4i", 0, 0, 0.3216], ["Pt", "4h", 0, 0.2313, 0.5], ["Ga", "2d", 0.5, 0, 0.5], ["Ga", "8l", 0, 0.2761, 0.1273], ["Ga", "8l", 0, 0.3701, 0.3313]], "relaxed_in": "r²SCAN", "starting_structure": "a calculated one from the Alexandria database"}, "values": {"filled_shells": {"La 5d": {"electrons_per_atom": 2.2, "centre_eV": -2.58, "lower_mark_eV": -7.3, "upper_mark_eV": -0.3}, "La 4f": {"electrons_per_atom": 0.2, "centre_eV": -1.92, "lower_mark_eV": -5.1, "upper_mark_eV": -0.3}, "Pt 5d": {"electrons_per_atom": 8.9, "centre_eV": -3.6, "lower_mark_eV": -5.4, "upper_mark_eV": -1.9}, "Ga 4s": {"electrons_per_atom": 1.0, "centre_eV": -6.57, "lower_mark_eV": -9.3, "upper_mark_eV": -2.2}, "Ga 4p": {"electrons_per_atom": 2.0, "centre_eV": -3.22, "lower_mark_eV": -7.7, "upper_mark_eV": -0.7}}, "states_at_the_fermi_level_per_eV_per_atom": 0.34, "mean_states_per_eV_per_atom_in_ranges_from_the_fermi_level": {"−1.5 to 0 eV": 0.48, "−0.3 to 0 eV": 0.38, "0 to 0.3 eV": 0.32, "0 to 1.5 eV": 0.37}, "shares_at_the_fermi_level_percent": {"Ga 4p": 37, "La 5d": 35, "Pt 5d": 9, "Ga 4s": 8, "La 4f": 5, "the rest": 5}, "states_at_the_fermi_level_per_eV_per_atom_of_its_element": {"La 5d": 0.56, "La 4f": 0.071, "Pt 5d": 0.22, "Ga 4s": 0.043, "Ga 4p": 0.2}}, "ground_state": {"method": "r²SCAN", "program": "our DFT code", "energy_above_hull_meV_per_atom": 90, "magnetic_order": "none"}, "notes_on_the_results": {"notes": ["Within 1.5 eV of the Fermi level the density of states, per eV and atom and averaged over about 0.1 eV, is highest (0.60) at the upper end of that range. Within 1.5 eV of the Fermi level it is lowest (0.31) at +0.75 eV."]}, "run_times": {"this_property": ["Our DFT code, r²SCAN single point with density of states (14 atoms, 9×9×9 k-mesh, 17×17×17 k-mesh for the density of states): 2.0 min on 16 vCPUs (AMD EPYC)."]}}